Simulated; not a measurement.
{"formula": "K3CdMn2F9", "space_group": "P-3m1", "property": "electric field gradients and quadrupole couplings", "method": {"name": "r²SCAN+U (U = 1.7 eV on Mn)", "program": "dft", "known_error": "In our tests on 74 crystals, none a known magnet or with a U, 83 quadrupole couplings lay typically 10% from the measured ones, but small ones can be far off, and in four salts with nearly degenerate d orbitals Fe's Mössbauer splittings were mostly 1.6 to 3 times too large."}, "notes": ["The gradients are for atoms at rest. Vzz is the tensor's principal value of largest size. A coupling is the size of eQVzz/h, for the isotope's tabulated quadrupole moment Q (Stone, IAEA, INDC(NDS)-0833, 2021). A site's number counts its element's sites in the structure's order.", "The gradients are those of the magnetic state, whose order, uneven filling of the orbitals or slight distortion can give a site a gradient or an asymmetry that the structure's symmetry forbids. Where it makes a site's atoms differ, the largest is given. An NQR line leaves out the hyperfine field of that order, which would split it.", "The remaining notes are on the crystal's structure and ground state.", "In our tests on five chlorides and bromides, the gap in r²SCAN with a U was up to 1.5 eV too narrow. We have tested no fluoride, whose gap may be several eV too narrow.", "r²SCAN+U can choose the wrong magnetic order, or give one to a crystal that really has none."], "values": {"sites": {"K1": {"Vzz_1e21_V_per_m2": 0.068, "asymmetry": 0.0, "isotope": "39K", "quadrupole_coupling_size_MHz": 0.1, "highest_NQR_line_MHz": 0.05}, "K2": {"Vzz_1e21_V_per_m2": -0.007, "asymmetry": 0.0, "isotope": "39K", "quadrupole_coupling_size_MHz": 0.01, "highest_NQR_line_MHz": 0.005}, "Cd": {"Vzz_1e21_V_per_m2": -0.7, "asymmetry": 0.0}, "Mn": {"Vzz_1e21_V_per_m2": 0.147, "asymmetry": 0.0, "Vzz_axis": "along c", "isotope": "55Mn", "quadrupole_coupling_size_MHz": 1.17, "highest_NQR_line_MHz": 0.352}, "F1": {"Vzz_1e21_V_per_m2": 5.71, "asymmetry": 0.01}, "F2": {"Vzz_1e21_V_per_m2": 6.56, "asymmetry": 0.01}}}, "structure": {"cell": {"a": 6.017, "c": 7.381}, "sites": [["K", "1a", 0, 0, 0], ["K", "2d", "1/3", "2/3", 0.3316], ["Cd", "1b", 0, 0, 0.5], ["Mn", "2d", "1/3", "2/3", 0.8397], ["F", "3e", 0.5, 0, 0], ["F", "6i", 0.1709, 0.8291, 0.674]], "relaxed_in": "r²SCAN+U (U = 1.7 eV on Mn)", "starting_structure": "a calculated one from the Alexandria database"}, "ground_state": {"method": "r²SCAN+U", "program": "dft", "energy_above_hull_meV_per_atom": 11, "magnetic_order": "antiferromagnetic"}, "notes_on_the_results": {"notes": ["By Löwdin's projections, Mn's d orbitals hold 5.21 electrons, and dxy + dx²−y² − (dxz + dyz)/2 − dz² is 0.00, with z along the axis of Vzz. These counts move charge from anions to cations, so they compare only between sites with like neighbours, and to about 0.03 electron. A positive imbalance makes Vzz more positive, but uneven p orbitals, which aren't counted, often outweigh it."]}, "run_times": {"this_property": ["r²SCAN+U single point with electric field gradients (15 atoms, 144 k-points, spin-polarised): 83 s on 4 vCPUs (Intel Xeon).", "r²SCAN+U single point (15 atoms, 144 k-points, spin-polarised): 1.7 min on 4 vCPUs (Intel Xeon).", "Together these used 12 vCPU-minutes."]}}